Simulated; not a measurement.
{"material": "TiRh₃ on O-terminated diamond(001)", "family": "contacts to diamond", "design": {"semiconductor": "diamond", "face": "(001)", "contact": "TiRh3", "termination": "O"}, "name": "TiRh₃ on O-terminated diamond(001)", "semiconductor": "diamond", "semiconductor_face": "(001)", "contact": "TiRh3", "contact_structure": "relaxed from COD 1537861", "contact_space_group": "Pm-3m", "spin": "none, so any magnetic order is left out", "terminating_element": "O", "segregated_element": null, "method": "Periodic cells of alternating semiconductor and contact, each with two interfaces and its own orientation of the contact, which takes the strain. The learned potential PET-MAD chose each cell's endings and arrangement. Our DFT code then relaxed all but the semiconductor's middle in r²SCAN (PAW, 480 eV). A barrier joins r²SCAN's Fermi level to the bulk's HSE06 band edges through the electrostatic potential in that middle, with spin–orbit coupling in the valence edge. It and the interface energy are means of the cell's two interfaces. The interface energy is against the bulk semiconductor and the strained contact, whose strain energy is the learned potential's, at the chemical potentials given, which are in the middle of any range that is left free, and against the pure element for any added atoms. That with no reservoir has each cell at the potentials that favour it least, of those that the two crystals allow. A relaxation has settled once its forces are under 0.12 eV/Å and the next step promises under 0.03 eV, or once they are under 0.35 eV/Å and two steps have gained under 0.03 eV.", "check_against_measurements": {"summary": "This method failed its comparison with measurements on such contacts. Against published hole barriers of 38 contacts on bare or terminated diamond, it was 0.62 eV off (root mean square), and 0.31 eV too high on average. The difference between two contacts or terminations was 0.66 eV off, which ties with the 0.67 eV of predicting none. Compounds and interface energies are unchecked. That comparison came before terminated faces were made to keep their order, and a rerun of most of those cases was no better. The calculated gap is 5.30 eV, against a measured 5.47 (as quoted by Baumann and Nemanich, Journal of Applied Physics 83, 2072, 1998). So these values are this method's, and aren't known to be a real contact's.", "properties": {}}, "notes": ["with one cell, the barrier is that of the arrangement found, and another search could give a different one", "the interface energy includes the added atoms' binding, against their own gas or crystal, so it can be negative", "every interface is clean and at 0 K; the search lets the outer 3 to 4 Å of each crystal mix, which for a reactive metal can take up most or all of the contact, as that may be only 11 Å thick", "the search is short and can miss the lowest arrangement, and the barriers have no image lowering or band bending", "the k-mesh is shifted to leave out the zone's centre, so states at a band's very edge aren't sampled; a negative barrier means that the Fermi level lies in the band, and its size is rough", "VASP supplied the band edges' small steps from the k-mesh to the true extrema, and the spin–orbit shift", "each face has one terminating atom for each of its outer atoms, and the search favoured arrangements that keep that layer on it under the contact"], "electron_barrier_eV": 3.07, "hole_barrier_eV": 2.22, "hse06_band_gap_eV": 5.3, "interface_energy_J_per_m2": -4.74, "interface_energy_with_no_reservoir_J_per_m2": -3.74, "values_are": "means over the cells", "cells_without_a_result": 0, "barrier_standard_error_eV": 0.52, "barrier_standard_error_is": "from the 0.52 eV by which such a contact's cells usually scatter", "chemical_potentials_against_the_elements_eV": {"C": 0.0, "Ti": -1.35, "Rh": -0.45}, "cells": [{"contact_face": "(100)", "contact_strains_percent": [-6.8, -6.8], "area_angstrom2": 25.4, "formula": "C88O8Rh17Ti8", "electron_barrier_eV": 3.07, "hole_barrier_eV": 2.22, "interface_energy_J_per_m2": -4.74, "k_mesh": [6, 6, 1], "largest_force_eV_per_angstrom": 0.336, "relaxation_settled": true, "thickest_mixed_layer_angstrom": 0.0, "contact_atoms": 25, "contact_atoms_over_3.6_angstrom_from_the_semiconductors": 20, "structure_from_the_learned_potential": {"lattice_angstrom": [[5.035, 0.0, 0.0], [0.0, 5.035, 0.0], [2.452, -1.231, 35.988]], "species": ["Rh", "Rh", "Rh", "Rh", "Ti", "Ti", "O", "O", "O", "O", "C", "C", "C", "C", "C", "C", "C", "C", "C", "C", "C", "C", "C", "C", "C", "C", "C", "C", "C", "C", "C", "C", "C", "C", "C", "C", "C", "C", "C", "C", "C", "C", "C", "C", "C", "C", "C", "C", "C", "C", "C", "C", "C", "C", "C", "C", "C", "C", "C", "C", "C", "C", "C", "C", "C", "C", "C", "C", "C", "C", "C", "C", "C", "C", "C", "C", "C", "C", "C", "C", "C", "C", "C", "C", "C", "C", "C", "C", "C", "C", "C", "C", "C", "C", "C", "C", "C", "C", "O", "O", "O", "O", "Ti", "Ti", "Rh", "Rh", "Rh", "Rh", "Rh", "Ti", "Ti", "Rh", "Rh", "Rh", "Rh", "Rh", "Rh", "Ti", "Ti", "Rh", "Rh"], "cartesian_positions_angstrom": [[3.462, 3.465, -13.237], [1.576, 1.57, -13.237], [4.105, 0.938, -13.189], [0.933, 4.098, -13.192], [2.528, 2.518, -11.182], [5.049, 5.038, -11.023], [3.727, 1.269, -10.172], [1.334, 3.77, -10.171], [1.262, 1.268, -10.147], [3.797, 3.773, -10.149], [1.713, 3.782, -8.833], [3.348, 1.26, -8.833], [1.694, 1.249, -8.825], [3.364, 3.777, -8.828], [3.708, 2.521, -8.009], [1.357, 2.517, -8.018], [3.704, 5.034, -8.02], [1.346, 5.033, -8.014], [5.043, 5.033, -7.197], [5.053, 2.515, -7.203], [2.529, 2.519, -7.033], [2.529, 5.036, -7.037], [5.046, 1.258, -6.278], [5.042, 3.773, -6.276], [2.523, 1.259, -6.178], [2.53, 3.778, -6.176], [3.798, 1.25, -5.34], [1.252, 1.252, -5.333], [1.253, 3.769, -5.34], [3.802, 3.769, -5.334], [3.789, -0.006, -4.447], [1.247, 2.513, -4.448], [3.789, 2.507, -4.449], [1.246, -0.009, -4.448], [2.518, 2.518, -3.561], [2.518, 0.0, -3.561], [0.0, 2.518, -3.561], [0.0, 0.0, -3.561], [2.518, 3.777, -2.67], [2.518, 1.259, -2.67], [0.0, 3.777, -2.67], [0.0, 1.259, -2.67], [3.777, 1.259, -1.78], [3.777, 3.777, -1.78], [1.259, 1.259, -1.78], [1.259, 3.777, -1.78], [3.777, 2.518, -0.89], [3.777, 5.036, -0.89], [1.259, 2.518, -0.89], [1.259, 5.036, -0.89], [0.0, 0.0, 0.0], [0.0, 2.518, 0.0], [2.518, 0.0, 0.0], [2.518, 2.518, 0.0], [0.0, 1.259, 0.89], [0.0, 3.777, 0.89], [2.518, 1.259, 0.89], [2.518, 3.777, 0.89], [1.259, 3.777, 1.78], [1.259, 1.259, 1.78], [3.777, 3.777, 1.78], [3.777, 1.259, 1.78], [1.259, 0.0, 2.67], [1.259, 2.518, 2.67], [3.777, 0.0, 2.67], [3.777, 2.518, 2.67], [2.518, 2.518, 3.561], [2.518, 0.0, 3.561], [5.036, 2.518, 3.561], [5.036, 0.0, 3.561], [2.523, 3.778, 4.442], [2.528, 1.261, 4.444], [5.047, 1.257, 4.452], [5.04, 3.775, 4.454], [1.282, 1.256, 5.336], [3.775, 1.257, 5.336], [1.278, 3.776, 5.338], [3.767, 3.777, 5.337], [3.767, 2.518, 6.224], [1.287, 0.001, 6.227], [3.772, -0.001, 6.223], [1.278, 2.513, 6.224], [5.042, 2.516, 7.064], [5.046, 0.005, 7.06], [2.53, -0.001, 7.163], [2.52, 2.512, 7.164], [5.035, 3.779, 7.914], [5.041, 1.26, 7.926], [2.52, 3.772, 8.082], [2.519, 1.255, 8.095], [3.863, 1.257, 8.908], [3.856, 3.768, 8.894], [1.179, 1.248, 8.914], [1.18, 3.767, 8.898], [4.215, 2.525, 9.705], [4.22, 5.019, 9.706], [0.824, 5.018, 9.713], [0.82, 2.514, 9.719], [3.791, 2.529, 11.028], [3.818, 5.028, 11.038], [1.214, 5.018, 11.051], [1.178, 2.523, 11.067], [2.521, 3.779, 11.992], [4.978, 1.257, 12.157], [2.433, 1.272, 12.65], [3.428, 4.713, 14.353], [4.032, 2.242, 14.393], [1.483, 2.878, 14.388], [0.877, 0.313, 14.426], [2.442, 3.809, 16.598], [4.978, 1.289, 16.615], [4.959, 3.804, 16.481], [2.464, 1.289, 16.491], [3.71, 0.028, 18.578], [1.196, 2.548, 18.577], [3.711, 2.547, 18.586], [1.196, 0.028, 18.582], [2.452, 3.808, 20.53], [4.968, 1.288, 20.51], [4.97, 3.808, 20.689], [2.452, 1.289, 20.697]]}, "structure_relaxed_in_r2scan": {"lattice_angstrom": [[5.035, 0.0, 0.0], [0.0, 5.035, 0.0], [2.476, -1.24, 35.92]], "species": ["Rh", "Rh", "Rh", "Rh", "Ti", "Ti", "O", "O", "O", "O", "C", "C", "C", "C", "C", "C", "C", "C", "C", "C", "C", "C", "C", "C", "C", "C", "C", "C", "C", "C", "C", "C", "C", "C", "C", "C", "C", "C", "C", "C", "C", "C", "C", "C", "C", "C", "C", "C", "C", "C", "C", "C", "C", "C", "C", "C", "C", "C", "C", "C", "C", "C", "C", "C", "C", "C", "C", "C", "C", "C", "C", "C", "C", "C", "C", "C", "C", "C", "C", "C", "C", "C", "C", "C", "C", "C", "C", "C", "C", "C", "C", "C", "C", "C", "C", "C", "C", "C", "O", "O", "O", "O", "Ti", "Ti", "Rh", "Rh", "Rh", "Rh", "Rh", "Ti", "Ti", "Rh", "Rh", "Rh", "Rh", "Rh", "Rh", "Ti", "Ti", "Rh", "Rh"], "cartesian_positions_angstrom": [[3.463, 3.476, -13.221], [1.558, 1.565, -13.223], [4.085, 0.944, -13.16], [0.936, 4.096, -13.164], [2.509, 2.517, -11.197], [5.025, 5.034, -11.024], [3.714, 1.271, -10.165], [1.302, 3.763, -10.167], [1.248, 1.251, -10.15], [3.768, 3.782, -10.146], [1.689, 3.78, -8.84], [3.328, 1.261, -8.838], [1.678, 1.248, -8.838], [3.341, 3.781, -8.832], [3.694, 2.519, -8.015], [1.333, 2.513, -8.023], [3.688, 5.037, -8.022], [1.325, 5.036, -8.018], [5.022, 5.037, -7.201], [5.034, 2.521, -7.207], [2.51, 2.52, -7.037], [2.508, 5.039, -7.038], [5.037, 1.264, -6.282], [5.023, 3.777, -6.28], [2.511, 1.261, -6.182], [2.515, 3.78, -6.183], [3.787, 1.265, -5.348], [1.242, 1.266, -5.338], [1.239, 3.784, -5.345], [3.781, 3.785, -5.334], [3.788, 0.013, -4.45], [1.247, 2.527, -4.452], [3.789, 2.52, -4.452], [1.248, 0.005, -4.45], [2.518, 2.518, -3.561], [2.518, 0.0, -3.561], [0.0, 2.518, -3.561], [0.0, 0.0, -3.561], [2.518, 3.777, -2.67], [2.518, 1.259, -2.67], [0.0, 3.777, -2.67], [0.0, 1.259, -2.67], [3.777, 1.259, -1.78], [3.777, 3.777, -1.78], [1.259, 1.259, -1.78], [1.259, 3.777, -1.78], [3.777, 2.518, -0.89], [3.777, 5.036, -0.89], [1.259, 2.518, -0.89], [1.259, 5.036, -0.89], [0.0, 0.0, 0.0], [0.0, 2.518, 0.0], [2.518, 0.0, 0.0], [2.518, 2.518, 0.0], [0.0, 1.259, 0.89], [0.0, 3.777, 0.89], [2.518, 1.259, 0.89], [2.518, 3.777, 0.89], [1.259, 3.777, 1.78], [1.259, 1.259, 1.78], [3.777, 3.777, 1.78], [3.777, 1.259, 1.78], [1.259, 0.0, 2.67], [1.259, 2.518, 2.67], [3.777, 0.0, 2.67], [3.777, 2.518, 2.67], [2.518, 2.518, 3.561], [2.518, 0.0, 3.561], [5.036, 2.518, 3.561], [5.036, 0.0, 3.561], [2.508, 3.777, 4.444], [2.51, 1.259, 4.444], [5.023, 1.259, 4.454], [5.028, 3.776, 4.455], [1.263, 1.262, 5.335], [3.754, 1.262, 5.34], [1.265, 3.779, 5.337], [3.755, 3.774, 5.336], [3.752, 2.518, 6.234], [1.264, 0.003, 6.225], [3.75, -0.0, 6.227], [1.266, 2.52, 6.228], [5.029, 2.52, 7.068], [5.027, 0.0, 7.066], [2.506, 0.005, 7.172], [2.508, 2.52, 7.176], [5.029, 3.779, 7.919], [5.029, 1.259, 7.922], [2.515, 3.782, 8.092], [2.514, 1.261, 8.097], [3.849, 1.262, 8.908], [3.852, 3.782, 8.905], [1.175, 1.265, 8.909], [1.175, 3.777, 8.9], [4.198, 2.53, 9.721], [4.216, 5.035, 9.729], [0.821, 5.028, 9.714], [0.802, 2.529, 9.726], [3.771, 2.542, 11.036], [3.834, 5.031, 11.058], [1.229, 5.011, 11.036], [1.169, 2.523, 11.061], [2.508, 3.779, 12.022], [5.003, 1.264, 12.199], [2.466, 1.259, 12.594], [3.457, 4.711, 14.355], [4.044, 2.244, 14.384], [1.495, 2.873, 14.363], [0.903, 0.304, 14.41], [2.461, 3.799, 16.59], [4.995, 1.283, 16.601], [4.979, 3.798, 16.433], [2.478, 1.282, 16.428], [3.727, 0.024, 18.549], [1.212, 2.54, 18.551], [3.726, 2.542, 18.552], [1.212, 0.022, 18.552], [2.473, 3.799, 20.484], [4.983, 1.284, 20.466], [4.99, 3.801, 20.691], [2.465, 1.281, 20.716]]}}], "notes_on_the_results": {"notes": ["the search could add or remove atoms at the chemical potentials given, as if from a reservoir, and the interface energy includes what that gained; had the two crystals been their only source, with pure elements left over, the same cells would give −3.74 J/m², or less if those elements reacted in turn"]}, "run_times": ["structure search with the learned potential PET-MAD, 4 runs (121 to 262 atoms): 1,299 to 3,044 s each on 16 vCPUs (AMD EPYC).", "r²SCAN relaxation in our DFT code (121 atoms): 700 s on 16 vCPUs (Intel Xeon).", "r²SCAN single point in our DFT code (121 atoms): 363 s on 16 vCPUs (AMD EPYC)."]}